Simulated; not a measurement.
{"formula": "Au14SnSb", "space_group": "Amm2", "property": "Bader charges", "method": {"name": "r²SCAN, with Bader's analysis of the density", "program": "our DFT code", "known_error": "In our tests on over 100 crystals, our DFT code's and VASP's mean charges of an element differed by 0.01 e in the median, and by about 0.3 e at most, in perchlorates, where our DFT code's match a calculation with all the electrons."}, "notes": ["Sites are numbered by element in the order of the structure's list, and are given only where an element's atoms differ by 0.05 e or more.", "A Bader charge is not an oxidation state: in a salt it's usually smaller, and in an alloy it also counts how the atoms share the space.", "Our own script averages the atoms' charges, and gives any maximum of the density on a bond between two like atoms of a non-metal or metalloid to those atoms.", "Electrons between the atoms, as in an electride, count as an atom's unless the density has a maximum there.", "The values leave out spin–orbit coupling."], "caution": "The crystal's structure or ground state is in some doubt; see the notes after the results.", "values": {"mean_charges_e": {"Au": -0.11, "Sn": 0.84, "Sb": 0.64}, "charges_of_unlike_sites_e": {"Au1": 0.01, "Au2": 0.01, "Au3": -0.12, "Au4": -0.15, "Au5": 0.0, "Au6": -0.43, "Au7": -0.03}, "mean_basin_volumes_Å3": {"Au": 19.2, "Sn": 19.2, "Sb": 21.2}}, "structure": {"cell": {"a": 10.042, "b": 7.103, "c": 8.671}, "sites": [["Au", "2a", 0, 0, 0], ["Au", "2a", 0, 0, 0.499], ["Au", "4c", 0.2264, 0, 0.2564], ["Au", "4c", 0.229, 0, 0.7529], ["Au", "4d", 0, 0.2489, 0.7496], ["Au", "4e", 0.5, 0.298, 0.4932], ["Au", "8f", 0.2251, 0.2527, 0.5048], ["Sn", "2b", 0.5, 0, 0.7014], ["Sb", "2b", 0.5, 0, 0.281]], "relaxed_in": "r²SCAN", "starting_structure": "a calculated one from the Alexandria database"}, "ground_state": {"method": "r²SCAN", "program": "our DFT code", "energy_above_hull_meV_per_atom": 52, "magnetic_order": "none"}, "notes_on_the_results": {"notes": ["The remaining notes are on the crystal's structure and ground state.", "The crystal's relaxation moved far from the starting structure."]}, "run_times": {"this_property": ["Our DFT code, r²SCAN single point with Bader charges (16 atoms, 800 k-points): 1.9 min on 16 vCPUs (Intel Xeon)."]}}